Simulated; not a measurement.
{"formula": "Gd2GeCl2", "space_group": "P-3m1", "property": "refractive index and optical absorption", "method": {"name": "r²SCAN+rVV10 by independent particles, moved to HSE06's gap, without excitons, local fields, phonons or spin–orbit coupling", "program": "dft", "known_error": "We have no test on magnets, and in our tests on 54 other crystals with direct gaps over 1.2 eV, it missed the refractive index measured below the gap by 3% on average."}, "notes": ["In a magnet one shift for all transitions is crude, and those within an ion's own shell, which colour many such crystals, are missing. Local fields would lower the index and the absorption most for light polarised perpendicular to its layers. In our tests on four layered semiconductors, that index less the one within the layers was 0.2 to 0.6 too high, so a large birefringence may be half the real one, and a small one many times too small or of the wrong sign. r²SCAN+rVV10 misplaces the f levels of Gd, so the transitions from or to them are unreliable.", "The remaining notes are on the crystal's structure and ground state.", "r²SCAN+rVV10 can choose the wrong magnetic order, or give one to a crystal that really has none."], "caution": "Some of these results are doubtful; see the notes after them.", "values": {"refractive_index_at_long_wavelengths": 3.47, "electronic_permittivity": 12.0, "refractive_index_at_589_nm": 2.48, "refractive_index_at_589_nm_by_polarisation": {"across c": 2.06, "along c": 3.24}, "birefringence_at_long_wavelengths": 1.081, "birefringence_at_589_nm": 1.234, "abbe_number": null, "onset_of_direct_absorption_at_1_per_μm_eV": 0.81, "onset_above_band_gap_eV": 0.36, "onset_of_direct_absorption_at_10_per_μm_eV": 0.92, "direct_absorption_at_589_nm_per_μm": 21, "efficiency_of_an_ideal_solar_cell_0.5_μm_thick_by_direct_absorption_percent": 9.8}, "structure": {"cell": {"a": 4.123, "c": 9.106}, "sites": [["Gd", "2d", "1/3", "2/3", 0.1794], ["Ge", "1a", 0, 0, 0], ["Cl", "2d", "1/3", "2/3", 0.6513]], "relaxed_in": "r²SCAN+rVV10", "starting_structure": "a calculated one, made by putting other elements into a structure from the Materials Project or the Crystallography Open Database and relaxing it with the learned potential PET-OMat"}, "ground_state": {"method": "r²SCAN+rVV10", "program": "dft", "energy_above_hull_meV_per_atom": 0, "magnetic_order": "antiferromagnetic"}, "notes_on_the_results": {"notes": ["Every transition is moved up by 0.16 eV, which makes the least direct gap 0.46 eV, as in HSE06. That is also its band gap, to within 0.02 eV.", "The transition across r²SCAN+rVV10's least direct gap is forbidden or nearly so: its Kane energy 2|p|²/m is under 0.01 eV. The first transition at that point whose mean Kane energy is 1 eV or more lies 0.36 eV higher.", "Direct absorption that is under 1 per μm, but can still matter in a thick piece, begins at the least direct gap of 0.46 eV.", "Some polarisation reaches 1 per μm at 0.79 eV, and at 1.46 eV all of them do, a spread of 0.67 eV. By axis, it is first reached at 0.80 eV across c and 1.46 eV along c.", "Up to 7 eV, the mean ε₂, smoothed by 0.1 eV, has peaks of 14 at 1.1 eV and 6.7 at 5.3 eV.", "Light of 589 nm lies above the direct gap, so the index there is the real part of a complex one, which we haven't tested and which can change fast with the wavelength. The mean index rises by 0.0205 from 656 to 486 nm, for an Abbe number of 72.5, which doesn't count, since the crystal absorbs at or near those wavelengths.", "Sunlight (AM1.5G) offers 66.8 mA/cm² above the band gap of 0.45 eV, of which a film 500 nm thick on a mirror, with no reflection at its front, absorbs 55.7. With only the radiative loss of a perfect absorber with that gap, a film's efficiency would be 9.8%.", "The order of its spins splits polarisations that the given structure makes alike, so the spread of the onsets is unsure, and the birefringence may owe something to that order.", "Where absorption is strong near so narrow a direct gap, a small error in that gap changes the index greatly, even at long wavelengths. So the index, the permittivity and any birefringence may be far off.", "The onsets share the error of HSE06's gap. In our tests on 27 semiconductors to which it gave under 1 eV, HSE06 missed the measured gap by 0.2 eV on average.", "The remaining notes are on the crystal's structure and ground state.", "In r²SCAN+rVV10, a gap as narrow as this crystal's is often half the real one, or less."]}, "run_times": {"this_property": ["HSE06 single point with band energies, 3 runs (10 atoms, 45 k-points, spin-polarised): from 40 s (bands at 8 k-points) to 76 s (bands at 9 k-points) on 16 vCPUs, summing to 3.0 min.", "PBEsol+U single point, 2 runs (10 atoms, 8 k-points, spin-polarised): 4 to 5 s each on 4 vCPUs (AMD EPYC).", "PBEsol+U search for the lowest filling of the orbitals (10 atoms, 8 k-points, spin-polarised, light settings): 15 s on 4 vCPUs (AMD EPYC).", "r²SCAN+rVV10 single point with independent-particle optics (10 atoms, 432 k-points, 161 bands, k·p interpolation between the k-points, spin-polarised): 4.2 min on 16 vCPUs (Intel Xeon).", "r²SCAN+rVV10 single point with independent-particle optics (10 atoms, 432 k-points, 1 k-point for the optics, 62 empty bands, spin-polarised): 2.0 min on 16 vCPUs (Intel Xeon).", "Together these used 2.5 vCPU-hours."]}}